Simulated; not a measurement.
{"formula": "Pu2Sc2CBi2", "space_group": "I4/mmm", "property": "magnetic ground state among collinear orders", "method": {"name": "r²SCAN", "program": "dft", "known_error": "On compounds of Ce, Yb and the actinides in our tests, it told rightly whether a magnet has a net moment or is an antiferromagnet in 29 of 41, and gave moments to 30 of 43 that have no magnetic order."}, "notes": ["The moments are spins alone, and a site's is that within a sphere whose radius is about 0.4 of its atom's shortest bond.", "The values with spin–orbit coupling rest on a further run, with no atom moved and the spins started along c. All the others leave it out. A small change in an actinide's spin doesn't show that the coupling matters little.", "The polarisation is averaged over about 0.1 eV.", "A partly filled 5f shell has several states in r²SCAN, and a calculation can end in one that is up to 0.1 eV per atom above the lowest, with another gap and another ranking of the magnetic orders. In our tests, r²SCAN's volumes for metals with moments on plutonium ran from 6% too small to 10% too large.", "The moments on plutonium are the spins alone, without the orbital moment, which opposes the spin and is usually as large or larger. The real moments on plutonium, and their order, may be quite different, and in many such metals they vanish. With five 5f electrons plutonium's real moment is about 1 μB at most, and with six it is zero, so a larger spin here doesn't mean a larger real moment.", "The fillings of the 5f orbitals in these states weren't compared, so some of the difference between them may not be a coupling of the spins.", "DFT can miss strong correlation in the 5f bands of plutonium, so the real states at the Fermi level may be quite different.", "r²SCAN can give a metal moments that are too large, or that the real one lacks, and can choose the wrong order."], "caution": "Some of these results are doubtful; see the notes after them.", "structure": {"cell": {"a": 4.622, "c": 16.106}, "sites": [["Pu", "4e", 0, 0, 0.1544], ["Sc", "4c", 0, 0.5, 0], ["C", "2a", 0, 0, 0], ["Bi", "4e", 0, 0, 0.3645]], "relaxed_in": "r²SCAN", "starting_structure": "a calculated one from the Alexandria database"}, "values": {"magnetic_order": "ferromagnetic", "kind_of_order_is_decided_in_this_method": true, "net_moment_μB_per_formula_unit": 11.94, "magnetisation_T": 0.81, "site_moments_μB": {"Pu": 4.74, "Sc": 0.17, "C": -0.19, "Bi": -0.1}, "spin_polarisation_at_fermi_level_percent": 95, "with_spin_orbit": {"sizes_of_spin_moments_μB": {"Pu": 4.54, "Sc": 0.18, "C": 0.19}, "net_spin_moment_μB_per_formula_unit": 11.65}, "without_it_on_the_same_k_points": {"sizes_of_spin_moments_μB": {"Pu": 4.74, "Sc": 0.16, "C": 0.19}, "net_spin_moment_μB_per_formula_unit": 11.91}, "list_of_orders": [{"order": "parallel spins", "energy_meV_per_magnetic_atom": 0}, {"order": "spins opposed in 1/4 of the Pu–Pu pairs at 4.49 Å, half at 4.62 Å and none at 4.97 Å", "energy_meV_per_magnetic_atom": 44}, {"order": "spins opposed in half of the Pu–Pu pairs at 4.49 Å, half at 4.62 Å and none at 4.97 Å", "energy_meV_per_magnetic_atom": 77}, {"order": "spins opposed in half of the Pu–Pu pairs at 4.49 Å, all at 4.62 Å and none at 4.97 Å", "energy_meV_per_magnetic_atom": 79}, {"order": "spins opposed in all of the Pu–Pu pairs at 4.49 Å, none at 4.62 Å and none at 4.97 Å", "energy_meV_per_magnetic_atom": 91}]}, "ground_state": {"method": "r²SCAN", "program": "dft", "energy_above_hull_meV_per_atom": 0}, "notes_on_the_results": {"notes": ["By their coarse meshes of k-points, the list's energies can be several meV off.", "This is the lowest state found from nine collinear starts. The list's distances and energies, per Pu, are from rougher runs with fewer k-points, on the structure relaxed from parallel spins. With the two compared states relaxed and with the full k-points, the best other state of short period (spins opposed in half of the pairs at 4.49 Å, half at 4.62 Å and none at 4.97 Å) lies 73 meV per Pu higher. An order that turns over less often, as with two layers up and two down, or unevenly, as with one spin in four, lies closer to parallel spins, at +44 meV per Pu in the rougher runs, but isn't counted as the best other state. The list leaves out further states, from +97 up.", "Spin–orbit coupling takes the ground state's density of states at the Fermi level from 1.29 to 0.93 per eV per atom. So large a change may come from a sharp peak, and is then unreliable."]}}